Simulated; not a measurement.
{"formula": "KZn(BH4)Cl2", "space_group": "P2_1/m", "property": "orbital make-up of the electronic states", "method": {"name": "r²SCAN, with Löwdin's projections of the states", "program": "our DFT code", "known_error": "In our tests on 61 crystals, our DFT code and VASP agreed within 0.05 eV on a centre and 1 point on a share nine times in ten, but another choice of orbitals often changes a share by 10 to 60% of itself, and typically moves a centre by 0.1 eV, or by 0.3 for an early metal's d and 0.7 for a metal's p."}, "notes": ["Our DFT code projects the states on free atoms' orbitals, made orthogonal by Löwdin's method, and our own script averages over energy, so counts and shares are approximate.", "A shell's centre is the mean energy of the middle 80% of its filled states, over all its element's atoms, and its marks are the means around their 10% and 90% points. Its count includes its share of the bonds, so a formally empty shell has one too.", "In our tests against measurement (in arXiv:1505.05245 and arXiv:2007.11150), r²SCAN put the d states of Zn and Cd 1.6 to 3.2 eV too high.", "Energies are from the valence-band top, and states are counted down to −12 eV, or −17 for K 3p, Zn 3d, B 2p and Cl 3p. A shell may have gaps between its marks, so its centre is a mean and needn't be a level. Weight in a distant band can pull a mark far out, and the centre too.", "The shares of the highest filled and the lowest empty state are means over any states that are degenerate with them. Those within 0.3 eV can differ, since a flatter band nearby can outweigh that state.", "The remaining notes are on the crystal's structure and ground state.", "The gap in r²SCAN is typically 20 to 30% too narrow, by our tests."], "caution": "Some of these results are doubtful; see the notes after them.", "values": {"filled_shells": {"K 3p": {"electrons_per_atom": 6.0, "centre_eV": -11.34, "lower_mark_eV": -11.4, "upper_mark_eV": -11.3}, "Zn 3d": {"electrons_per_atom": 10.0, "centre_eV": -4.83, "lower_mark_eV": -5.1, "upper_mark_eV": -3.6}, "B 2p": {"electrons_per_atom": 2.9, "centre_eV": -1.41, "lower_mark_eV": -3.2, "upper_mark_eV": -0.5}, "H 1s": {"electrons_per_atom": 1.0, "centre_eV": -2.83, "lower_mark_eV": -7.5, "upper_mark_eV": -0.6}, "Cl 3p": {"electrons_per_atom": 5.7, "centre_eV": -1.07, "lower_mark_eV": -3.1, "upper_mark_eV": -0.3}}, "shares_within_0.3_eV_of_the_valence_band_top_percent": {"Cl 3p": 85, "B 2p": 6, "H 1s": 5, "Zn 3d": 3, "the rest": 1}, "shares_within_0.3_eV_of_the_conduction_band_bottom_percent": {"Cl 3p": 8, "H 1s": 3, "B 2p": 2, "the rest": 87}, "shares_of_the_highest_filled_state_percent": {"Cl 3p": 95, "B 2p": 3, "H 1s": 2}, "shares_of_the_lowest_empty_state_percent": {"Cl 3p": 6, "B 2p": 2, "H 1s": 1, "the rest": 91}}, "structure": {"cell": {"a": 6.414, "b": 6.007, "c": 8.331, "beta": 103.99}, "sites": [["K", "2e", 0.0031, 0.25, 0.2756], ["Zn", "2e", 0.4917, 0.25, 0.6681], ["B", "2e", 0.7196, 0.25, 0.9087], ["H", "2e", 0.6386, 0.25, 0.0247], ["H", "2e", 0.9125, 0.25, 0.9356], ["H", "4f", 0.3414, 0.5761, 0.1722], ["Cl", "2e", 0.1441, 0.25, 0.6645], ["Cl", "2e", 0.5571, 0.25, 0.4162]], "relaxed_in": "r²SCAN", "starting_structure": "a calculated one from the Materials Project"}, "ground_state": {"method": "r²SCAN", "program": "our DFT code", "energy_above_hull_meV_per_atom": 25, "magnetic_order": "none"}, "notes_on_the_results": {"notes": ["The highest energy at which K 3p holds most of the states is −11.23 eV, and the next band begins 3.65 eV above that.", "The rest of the states lies in shells that aren't named, such as most elements' outer s, or in no orbital, as between the atoms. At the conduction-band bottom it is so large that the named shells are a poor description. Most metals' empty p shells aren't projected on, so their neighbours' counts and shares take in part of that weight."]}, "run_times": {"this_property": ["Our DFT code, r²SCAN single point with density of states (18 atoms, 48 k-points, 567-point k-mesh for the density of states): 20 s on 16 vCPUs (AMD EPYC)."]}}